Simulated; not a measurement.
{"material": "amorphous SiO₂/largely crystalline HfO₂ with an oxide layer of 50% La and 50% Zr", "family": "dipole layers between amorphous silica and largely crystalline hafnia", "design": {"dopant": "Zr", "codopant": "La", "share": 50}, "added_cations_1e14_per_cm2": {"La": 3.63, "Zr": 3.63}, "method": "Learned potentials made this structure. NEP89 quenched the two films, and PET-MAD relaxed them, and then, with every mass set to 25 u, melted the middle of the stack at 5000 K, held it at 3200 K for 4.5 ps, cooled it to 1400 K in 9 ps and then to 100 K, and relaxed it. r²SCAN at 500 eV (PAW, Γ point, dipole correction) then relaxed it for up to 12 steps, towards 0.12 eV/Å. Atoms tagged 0 stayed where the potentials put them, and those tagged 2 moved as one body. The undoped stacks' and crystalline oxides' values were calculated beforehand in the DFT code, with the same PAW files. A threshold shift is the vacuum step of a blank, which is the same stack with a layer of HfO₂, less this stack's.", "check_against_measurements": "This method missed its check: for six elements, differences between mean shifts were 0.32 V off, where 0.25 was allowed and predicting no change gives 0.44. That supports a large change's direction, and not its size. The other quantities are unchecked. No measured shift was compared for Zr.", "limits": "There is no silicon channel, gate metal or fixed charge, and the layer was put at the interface by hand. The potentials have no explicit long-range electrostatics. PET-MAD's energies favour large dipoles more than r²SCAN's do, so it probably exaggerates differences between layers. The slab's free faces can set its gap. The melt's height is fixed by an assumed volume for each oxide, which the added thickness mostly repeats.", "note": "This is one small glass. Its step scatters from glass to glass by 0.6 to 1.2 V, depending on the layer, so only the mean of many is a prediction. A state's shares are as the DFT code divides it among the atoms, and another division would give other shares.", "zero_of_the_shifts": "The blank only adds HfO₂ to HfO₂, which should shift nothing, yet its vacuum step lies 0.26 ± 0.05 V from that of the stack with no layer, for an unknown cause. So the zero of these shifts is unsure by about that much, and those from the blank were mostly more negative than the measured ones.", "threshold_shift_of_all_cells_V": {"mean": -0.437, "standard_error": 0.067, "cells": 128, "mean_from_the_stack_with_no_layer": -0.173}, "r2SCAN": {"vacuum_step_hafnia_less_silica_eV": -0.951, "slab_gap_eV": 4.205, "highest_filled_state_shares": {"O": 0.94, "Si": 0.0, "Hf": 0.03, "La": 0.02, "Zr": 0.0}, "lowest_empty_state_shares": {"O": 0.4, "Si": 0.0, "Hf": 0.6, "La": 0.0, "Zr": 0.0}, "threshold_shift_V": 0.203, "largest_force_left_eV_per_angstrom": 0.105, "dopants": {"La": {"effective_coordination_number": 4.44, "oxygen_bond_angstrom": 2.36, "share_of_its_oxygens_on_Si": 0.27, "share_of_its_oxygens_on_Hf": 0.4}, "Zr": {"effective_coordination_number": 4.83, "oxygen_bond_angstrom": 2.056, "share_of_its_oxygens_on_Si": 0.2, "share_of_its_oxygens_on_Hf": 0.4}}, "Si_O_Si_bridges": 45, "oxygens_on_one_Si": 6, "O_O_bonds": 0}, "structure_from_the_learned_potentials": {"cell_angstrom": [10.5, 10.5, 29.0], "elements": "O Si Si O Si Si O O O O O O O O Si Si O Si O O Si O Si O O O O O O O O O Si Si Si Si O Si O O O O O O O O O Si Si Si O O Si O Si Si Si O O Si O Si O O O O O O O O Si O O O O Hf O Hf Hf O O Hf O O Hf O O O O O O O O O Hf O O O O Hf Hf O Hf Hf Hf O O Hf O Hf O O Hf Hf Hf O Hf O Hf Hf O Hf O O O O O O O O O O O O Hf O O Hf O O Hf Hf O O O O O O O La O La O O Zr O O La Zr La O O O Zr Zr O", "tags": "0011110101001001111010101000011110000011100111111000010001011110000010012121122121112112222211121212122112222122222112121111111221211112222112121111111111111111111111", "positions_angstrom": [[3.792, 8.636, 7.688], [7.759, 6.128, 5.955], [9.766, 1.194, 9.542], [4.173, 6.511, 11.972], [0.166, 8.7, 9.035], [2.17, 9.533, 11.14], [2.529, 9.743, 5.758], [3.942, 5.042, 9.813], [0.84, 8.974, 7.562], [9.708, 7.346, 9.102], [9.82, 1.981, 8.09], [0.315, 0.647, 6.07], [1.215, 8.513, 10.28], [5.934, 2.507, 5.664], [5.158, 8.145, 8.429], [5.614, 1.33, 13.39], [8.009, 3.833, 12.081], [3.188, 1.141, 9.108], [4.397, 1.442, 12.284], [5.305, 6.587, 8.046], [0.688, 1.442, 12.239], [7.894, 6.068, 7.566], [4.638, 5.182, 11.245], [7.062, 10.428, 5.618], [6.507, 3.036, 9.805], [6.581, 5.103, 5.506], [7.075, 1.338, 7.816], [5.059, 8.904, 5.381], [7.426, 7.683, 5.546], [5.926, 8.261, 12.645], [3.32, 8.84, 12.034], [6.134, 0.408, 10.176], [7.387, 4.142, 10.644], [0.003, 4.905, 6.093], [1.467, 10.311, 6.843], [2.9, 5.617, 5.888], [6.392, 8.9, 7.686], [5.436, 4.038, 5.972], [4.056, 3.968, 12.142], [5.078, 8.202, 10.062], [8.412, 1.332, 10.416], [0.161, 3.307, 5.94], [8.515, 2.015, 5.767], [6.251, 5.312, 11.0], [1.285, 10.407, 12.174], [0.332, 1.749, 10.649], [3.076, 2.41, 10.141], [7.43, 0.236, 11.161], [6.101, 1.594, 9.073], [7.073, 1.446, 6.198], [10.377, 5.223, 7.692], [4.625, 1.343, 8.396], [3.629, 8.592, 6.052], [8.56, 4.996, 9.804], [6.535, 8.962, 6.047], [9.963, 1.967, 6.47], [4.356, 5.309, 8.311], [1.964, 2.427, 12.556], [9.2, 5.596, 5.372], [3.354, 2.536, 11.74], [3.021, 10.367, 10.062], [4.674, 8.036, 11.666], [9.912, 10.107, 9.26], [1.372, 5.433, 5.42], [4.016, 4.548, 5.3], [2.956, 5.472, 7.513], [5.168, 4.098, 7.587], [2.117, 0.875, 7.917], [8.168, 2.749, 15.939], [3.246, 7.139, 5.48], [9.157, 5.873, 8.545], [6.94, 0.716, 12.641], [4.353, 7.467, 23.7], [6.086, 1.522, 17.962], [0.856, 10.281, 23.655], [6.11, 0.177, 19.586], [6.029, 4.042, 17.916], [0.855, 3.661, 22.165], [4.356, 8.913, 22.178], [9.943, 4.296, 17.832], [6.107, 5.076, 21.683], [2.664, 5.372, 19.557], [0.282, 7.055, 16.554], [8.036, 6.414, 19.471], [4.354, 3.66, 22.167], [0.827, 3.884, 20.038], [4.312, 9.2, 19.976], [6.107, 10.326, 21.693], [0.854, 5.027, 23.64], [7.853, 10.28, 23.654], [7.857, 5.028, 23.64], [2.605, 5.075, 21.684], [7.898, 3.876, 19.844], [0.791, 1.201, 19.752], [2.571, 0.113, 19.618], [7.852, 2.223, 23.696], [0.723, 6.441, 19.57], [7.852, 7.468, 23.698], [4.332, 1.237, 19.756], [6.104, 6.323, 23.27], [7.686, 8.028, 18.302], [4.353, 2.221, 23.698], [0.855, 8.915, 22.18], [0.89, 2.678, 18.257], [7.741, 2.635, 18.038], [2.606, 2.546, 21.882], [9.605, 7.8, 21.888], [7.855, 8.914, 22.178], [9.604, 10.327, 21.698], [6.072, 5.34, 19.476], [6.104, 7.8, 21.887], [2.604, 10.327, 21.695], [9.604, 6.322, 23.27], [9.603, 1.079, 23.279], [2.604, 6.322, 23.27], [2.561, 1.433, 17.982], [9.628, 5.156, 19.608], [0.855, 2.223, 23.694], [9.595, 0.049, 19.528], [6.104, 1.076, 23.276], [4.085, 2.516, 16.205], [1.013, 7.953, 18.269], [5.999, 6.805, 17.999], [4.378, 6.463, 19.827], [5.974, 2.787, 13.969], [10.129, 1.59, 13.439], [9.608, 1.48, 17.833], [9.604, 2.548, 21.884], [4.359, 10.279, 23.652], [0.732, 2.774, 16.151], [4.356, 5.026, 23.64], [2.708, 6.797, 18.02], [0.88, 9.17, 20.036], [7.897, 1.218, 19.646], [4.355, 8.022, 18.242], [9.606, 5.075, 21.682], [6.103, 2.547, 21.883], [7.853, 3.662, 22.165], [2.605, 7.801, 21.888], [4.378, 3.957, 19.978], [4.333, 2.69, 18.225], [2.605, 1.078, 23.277], [7.867, 9.212, 20.05], [0.855, 7.467, 23.699], [6.154, 9.346, 18.084], [2.514, 9.357, 18.006], [0.619, 10.229, 15.668], [4.347, 8.704, 16.25], [7.973, 7.809, 16.356], [8.077, 7.295, 12.087], [9.594, 4.834, 14.515], [6.284, 8.886, 15.08], [9.637, 9.027, 18.074], [8.443, 10.312, 15.486], [0.495, 4.921, 15.847], [6.562, 5.416, 14.422], [2.577, 4.018, 18.076], [4.362, 4.412, 15.076], [9.673, 8.653, 15.58], [3.05, 0.248, 15.915], [2.226, 5.087, 15.049], [5.075, 0.304, 14.512], [9.117, 8.021, 13.808], [7.768, 3.965, 14.166], [9.775, 1.35, 15.496], [8.08, 9.286, 11.19]]}, "structure_after_r2SCAN": {"cell_angstrom": [10.5, 10.5, 29.0], "elements": "O Si Si O Si Si O O O O O O O O Si Si O Si O O Si O Si O O O O O O O O O Si Si Si Si O Si O O O O O O O O O Si Si Si O O Si O Si Si Si O O Si O Si O O O O O O O O Si O O O O Hf O Hf Hf O O Hf O O Hf O O O O O O O O O Hf O O O O Hf Hf O Hf Hf Hf O O Hf O Hf O O Hf Hf Hf O Hf O Hf Hf O Hf O O O O O O O O O O O O Hf O O Hf O O Hf Hf O O O O O O O La O La O O Zr O O La Zr La O O O Zr Zr O", "tags": "0011110101001001111010101000011110000011100111111000010001011110000010012121122121112112222211121212122112222122222112121111111221211112222112121111111111111111111111", "positions_angstrom": [[3.792, 8.636, 7.688], [7.759, 6.128, 5.955], [9.806, 1.173, 9.514], [4.227, 6.477, 11.992], [0.207, 8.667, 9.037], [2.21, 9.478, 11.093], [2.529, 9.743, 5.758], [3.945, 5.054, 9.813], [0.84, 8.974, 7.562], [9.717, 7.335, 9.102], [9.82, 1.981, 8.09], [0.315, 0.647, 6.07], [1.308, 8.426, 10.219], [5.934, 2.507, 5.664], [5.158, 8.145, 8.429], [5.725, 1.281, 13.225], [8.146, 3.669, 11.897], [3.19, 1.137, 9.097], [4.508, 1.417, 12.122], [5.305, 6.587, 8.046], [0.735, 1.411, 12.11], [7.894, 6.068, 7.566], [4.662, 5.156, 11.235], [7.062, 10.428, 5.618], [6.489, 2.983, 9.77], [6.581, 5.103, 5.506], [7.075, 1.338, 7.816], [5.059, 8.904, 5.381], [7.426, 7.683, 5.546], [6.004, 8.225, 12.551], [3.352, 8.813, 12.022], [6.166, 0.314, 10.103], [7.398, 4.072, 10.568], [0.003, 4.905, 6.093], [1.467, 10.311, 6.843], [2.9, 5.617, 5.888], [6.392, 8.9, 7.686], [5.436, 4.038, 5.972], [4.09, 3.929, 12.112], [5.057, 8.178, 10.046], [8.444, 1.25, 10.363], [0.161, 3.307, 5.94], [8.515, 2.015, 5.767], [6.275, 5.224, 10.984], [1.267, 10.355, 12.064], [0.398, 1.782, 10.548], [3.076, 2.424, 10.097], [7.484, 0.102, 11.049], [6.098, 1.542, 9.064], [7.073, 1.446, 6.198], [10.377, 5.223, 7.692], [4.625, 1.343, 8.396], [3.629, 8.592, 6.052], [8.545, 5.001, 9.773], [6.535, 8.962, 6.047], [9.963, 1.967, 6.47], [4.356, 5.309, 8.311], [2.043, 2.313, 12.517], [9.2, 5.596, 5.372], [3.411, 2.501, 11.685], [3.052, 10.355, 10.043], [4.708, 8.001, 11.65], [10.008, 10.091, 9.283], [1.372, 5.433, 5.42], [4.016, 4.548, 5.3], [2.956, 5.472, 7.513], [5.168, 4.098, 7.587], [2.117, 0.875, 7.917], [8.343, 2.58, 15.639], [3.246, 7.139, 5.48], [9.157, 5.873, 8.545], [7.031, 0.577, 12.537], [4.545, 7.23, 23.251], [6.257, 1.296, 17.546], [1.048, 10.044, 23.206], [6.286, -0.072, 19.141], [6.204, 3.836, 17.481], [1.047, 3.424, 21.716], [4.548, 8.676, 21.729], [10.172, 4.119, 17.411], [6.299, 4.839, 21.234], [2.848, 5.161, 19.131], [0.5, 6.867, 16.136], [8.221, 6.18, 19.012], [4.546, 3.424, 21.718], [1.014, 3.667, 19.61], [4.528, 8.975, 19.523], [6.299, 10.089, 21.244], [1.046, 4.79, 23.191], [8.044, 10.044, 23.205], [8.049, 4.791, 23.191], [2.797, 4.838, 21.235], [8.089, 3.657, 19.417], [0.973, 0.977, 19.339], [2.752, -0.103, 19.194], [8.044, 1.986, 23.247], [0.909, 6.23, 19.147], [8.044, 7.231, 23.25], [4.52, 1.002, 19.34], [6.296, 6.086, 22.821], [7.884, 7.792, 17.851], [4.545, 1.984, 23.249], [1.047, 8.678, 21.731], [1.08, 2.474, 17.858], [7.894, 2.421, 17.678], [2.797, 2.309, 21.434], [9.797, 7.563, 21.439], [8.047, 8.677, 21.73], [9.795, 10.09, 21.249], [6.254, 5.133, 19.041], [6.296, 7.563, 21.438], [2.796, 10.09, 21.247], [9.796, 6.085, 22.821], [9.795, 0.842, 22.83], [2.796, 6.086, 22.821], [2.747, 1.238, 17.596], [9.825, 4.955, 19.177], [1.047, 1.986, 23.246], [9.779, -0.176, 19.105], [6.296, 0.839, 22.828], [4.228, 2.396, 15.831], [1.207, 7.741, 17.854], [6.179, 6.588, 17.551], [4.57, 6.242, 19.392], [6.14, 2.73, 13.765], [10.103, 1.582, 13.219], [9.785, 1.282, 17.464], [9.796, 2.311, 21.435], [4.551, 10.042, 23.203], [0.94, 2.553, 15.772], [4.548, 4.79, 23.191], [2.894, 6.582, 17.601], [1.068, 8.949, 19.607], [8.066, 0.979, 19.239], [4.533, 7.806, 17.791], [9.797, 4.838, 21.234], [6.295, 2.31, 21.435], [8.045, 3.425, 21.716], [2.797, 7.564, 21.439], [4.564, 3.74, 19.541], [4.513, 2.466, 17.817], [2.796, 0.841, 22.829], [8.042, 8.972, 19.598], [1.047, 7.23, 23.25], [6.368, 9.129, 17.584], [2.683, 9.155, 17.587], [0.781, 10.057, 15.282], [4.459, 8.469, 15.846], [8.194, 7.575, 15.917], [8.139, 7.133, 11.923], [9.824, 4.688, 14.175], [6.463, 8.886, 14.868], [9.833, 8.804, 17.653], [8.624, 10.1, 15.171], [0.745, 4.735, 15.48], [6.84, 5.358, 14.065], [2.749, 3.829, 17.654], [4.624, 4.388, 14.886], [9.902, 8.441, 15.183], [3.12, 0.092, 15.51], [2.463, 4.952, 14.692], [5.163, 0.25, 14.319], [9.536, 7.855, 13.375], [7.994, 3.843, 13.929], [9.907, 1.163, 15.227], [8.105, 9.149, 11.008]]}, "run_times": ["melt and quench of 2 cells with the learned potential PET-MAD, 64 runs (166 atoms): 2,901 to 5,282 s each on 4 vCPUs (AMD EPYC, Intel Xeon).", "r²SCAN relaxation, 128 runs (166 atoms): 140 to 1,942 s each on 16 vCPUs (AMD EPYC, Intel Xeon).", "HSE06 single point, 4 runs (166 atoms): 425 to 568 s each on 16 vCPUs (AMD EPYC)."]}